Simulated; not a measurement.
{"subject": "A step of wet etching: the Si–Si bond of SiH₂(SiH₃)–SiH₃, attacked in water by F⁻, with no further water molecules", "context": "The cluster is a free molecule that stands for one site of silicon, with no lattice to hold it. The etchant is met in ammonium fluoride and buffered HF. Clusters and etchants are crossed systematically, so this needn't be a workable etch, and one step's rate isn't a film's etch rate.", "cluster_smiles": "[SiH3][SiH2:1][SiH3:2]", "etchant_smiles": "[F-:3]", "numbered_atoms": "1 is the centre, 2 leaves it, and 3 or an atom like it attacks. Protons on N, O, S and halogens are free to move, so the names are of the starting forms.", "total_charge": -1, "method": {"search": "A learned potential (OrbMol-v2), with a correction for the solvent that we fitted to DFT, searched at random for the complexes, intermediates and saddles, with protons passing directly or by way of the other molecules. It kept only paths on which the named etchant breaks the named bond, though a water may bind the centre too, and which leave the cluster's other bonds whole. So an attack by another of the molecules, on another bond or on a capping group may be faster. Most of that search ran on a quicker network that we taught to copy the potential, which then refined the lowest. All structures are closed shells, so no path by way of radicals, or of the solid's own electrons and holes, was searched.", "structures_and_vibrations": "B3LYP-D4 in PySCF, in a C-PCM continuum of water with SMD's radii (but at least 2 Å for metals), then converged the lowest candidates, followed each saddle downhill to both its ends by relaxations in short steps, and gave the vibrations, by differences of its forces. Its basis is def2-SVP on H to F, and def2-TZVP on heavier atoms without the main groups' f functions, with diffuse functions on N, chalcogens and halogens. Every structure, vibration and energy here is from DFT or beyond. ", "energies": "Final energies are single points by PySCF, in the def2-TZVPD basis with density fitting, in SMD's continuum of water at 25 °C, with SMD18's radii for Br and I and at least 2 Å for each metal. Elements past Kr have def2's scalar-relativistic core potentials, and there is no other relativity, no spin–orbit coupling and no counterpoise correction. The second continuum is C-PCM, with 1.2 times the van der Waals radii (1.32 Å for H, and at least 2.4 Å for metals) and no surface tensions. The values in a vacuum are on the same structures. There most ions with two or more negative charges don't bind their last electrons, which only the basis holds in. CCSD(T) is a composite estimate of its basis limit in a vacuum, with ωB97M-V's solvation energy added: Hartree–Fock in quadruple zeta, MP2's correlation extrapolated from triple and quadruple zeta (both by PySCF), and Psi4's DLPNO-CCSD(T) less its local MP2 in triple zeta, with its normal cut-offs, but for a tight one on pairs and looser ones on triples. The bases are jun-cc-pV(n+d)Z for H, B to F and Al to Cl, cc-pwCVnZ for the d block, and aug-cc-pwCVnZ less its highest diffuse shell for the heavier p block, with core potentials from Cu on. The d block's outer cores and the heavier p block's d shells are correlated, and other cores are frozen. On 14 small reactions of ours, the local approximation was 0.014 eV (0.6% of their mean size) from canonical CCSD(T) on average, and at most 0.04 eV (3%), and bound every complex a little too weakly.", "charges_and_bond_orders": "Charges, Wiberg's bond orders (both in intrinsic atomic orbitals) and frontier levels are ωB97M-V's in SMD. Atoms are numbered by their lines in that point's own structure, and angles are in degrees.", "free_energies": "A free energy adds to each method's energy the zero-point and thermal terms of a rigid rotor and harmonic oscillator, with Grimme's free-rotor entropy for soft modes, at 1 mol/L. Each state is the lowest arrangement that was found for it, with no symmetry number or entropy of conformers, so values are for one bond. Changes of conformer and of hydrogen bonds, the moves of protons away from an intermediate's centre or within the reactants' and products' complexes, and a metal's uptake of water are all taken to be fast.", "barriers_and_rates": "The barrier is the largest rise in free energy along the path, from the separate reactants, their complex, or any intermediate that is reached before that rise's top. B3LYP-D4, with estimated thermal terms, judges which minima off the path are so reached. But where such a minimum seemed deep enough to raise the barrier, and its way in lay within about 30 kJ/mol of that top, ωB97M-V at 25 °C settles it for all methods. Every method's barrier is along the path that is lowest by ωB97M-V, which needn't be its own lowest. Rates are Eyring's, with no tunnelling or recrossing. The continuum is that of pure water at 25 °C at every temperature, which is a rough stand-in for a hot or concentrated bath, and its own entropy is counted in the energy. Bringing molecules together costs a gas's entropy here, so a barrier from the separate reactants probably grows too fast with temperature, by roughly 15 kJ/mol in 100 K, and these rates give no reliable activation energy."}, "known_errors": "These calculations missed their check against measurements, in every method. On 31 measured rates of molecules in water, ωB97M-V's barriers are 13 kJ/mol (17%) off on average, which is over a hundredfold in rate. It orders 49 of 53 clearly different pairs of molecules' rates rightly, but its differences are about as far off as the measured ones are large. Against 19 etch rates of Si, Ge and their compounds, each taken as one site's barrier, it's 27 kJ/mol (30%) off, and orders only 16 of 21 clear pairs rightly, so it doesn't predict selectivities. Its 22 activation energies are 30 kJ/mol (51%) too low on average. No molecule tested an oxidation, fluoride's attack on Si, or any bond of Si or Ge but Si–O, and nothing tested HfO₂, ZrO₂, a low-k film or any III–V compound but AlN. For Si–Si and Si–H bonds, ωB97M-V's barriers are 4 kJ/mol (5%) off on average against five etch rates of silicon, in baths with no oxidant. The continuum alone hydrates a small ion too weakly, so with few waters the separate reactants lie too high, by tens of kJ/mol where there are none, and the levels above them are too low. The barrier can still be much higher, with so little water to carry a proton or hydrate the group that leaves. In our own tests, three new searches in place of the one, with an earlier and less thorough way of following them up, moved 102 barriers by 4 kJ/mol (6%) on average, 13 of them by over 10, and by at most 26. Converging and vibrating the structures again in a triple-zeta basis on every atom moved 21 smaller cases' barriers by 1.2 kJ/mol (1.4%) on average, and by at most 4. The forces leave out the grid's response. Adding it, on a finer grid, moved 34 structures' free energies by 0.3 kJ/mol on average (0.4% of a typical barrier), and by at most 3.", "separate_reactants": {"about": "The zero of every level is the cluster alone at 1 mol/L, and the etchant together with its waters at 1 mol/L, each in the continuum.", "cluster": {"centre": "Si2", "centre's_charge": 0.2, "centre's_neighbours": [{"atoms": "Si2–Si3", "group": "SiH₃, which leaves", "length_ang": 2.348, "bond_order": 1.01, "charge": 0.4}, {"atoms": "Si2–Si1", "group": "SiH₃", "length_ang": 2.347, "bond_order": 1.01, "charge": 0.4, "angle_from_the_leaving_atom": 111}, {"atoms": "Si2–H7", "group": "H", "length_ang": 1.489, "bond_order": 0.96, "charge": -0.11, "angle_from_the_leaving_atom": 110}, {"atoms": "Si2–H8", "group": "H", "length_ang": 1.489, "bond_order": 0.96, "charge": -0.11, "angle_from_the_leaving_atom": 110}], "highest_filled_eV": -9.796, "lowest_empty_eV": 1.121}, "etchant_with_its_waters": {"molecules": "F⁻", "highest_filled_eV": -10.196}}, "mechanism": "associative: the centre takes a new group, and the bond breaks afterwards", "lowest_path_found": [{"point": "held point 1", "what": "No lower saddle was found for this part, in which Si2–F4 forms. In its place this is the structure relaxed with Si2–F4 held apart, from which DFT falls to the bonded side when it's let go.", "force_left_on_that_bond_eV_per_ang": 0.03, "free_energy_at_25_C_kJ_per_mol": {"ωB97M-V": 0.6, "PBE0-D3(BJ)": 7.9, "r²SCAN-D4": -2.2, "LC-ωPBE-D3(BJ)": 10.4, "CCSD(T)": 7.1, "ωB97M-V in C-PCM": 0.3}, "energy_without_thermal_terms_by_ωB97M-V_kJ_per_mol": -28.7, "centre": "Si2", "centre's_charge": 0.27, "centre's_neighbours": [{"atoms": "Si2–Si3", "group": "SiH₃, which leaves", "length_ang": 2.329, "bond_order": 1.0, "charge": 0.41}, {"atoms": "Si2–Si1", "group": "SiH₃", "length_ang": 2.33, "bond_order": 1.0, "charge": 0.41, "angle_from_the_leaving_atom": 113}, {"atoms": "Si2–F4", "group": "F", "length_ang": 2.429, "bond_order": 0.09, "charge": -0.84, "hydrogen_bonds_accepted": 0, "angle_from_the_leaving_atom": 71}, {"atoms": "Si2–H8", "group": "H", "length_ang": 1.513, "bond_order": 0.89, "charge": -0.2, "angle_from_the_leaving_atom": 107}, {"atoms": "Si2–H9", "group": "H", "length_ang": 1.487, "bond_order": 0.95, "charge": -0.13, "angle_from_the_leaving_atom": 113}]}, {"point": "intermediate 1", "what": "an adduct", "molecules": "Si₃H₈F⁻", "free_energy_at_25_C_kJ_per_mol": {"ωB97M-V": -26.7, "PBE0-D3(BJ)": -24.7, "r²SCAN-D4": -31.9, "LC-ωPBE-D3(BJ)": -12.0, "CCSD(T)": -22.1, "ωB97M-V in C-PCM": -28.7}, "energy_without_thermal_terms_by_ωB97M-V_kJ_per_mol": -51.2, "centre": "Si2", "centre's_charge": 0.59, "centre's_neighbours": [{"atoms": "Si2–Si3", "group": "SiH₃, which leaves", "length_ang": 2.507, "bond_order": 0.78, "charge": 0.14}, {"atoms": "Si2–Si1", "group": "SiH₃", "length_ang": 2.345, "bond_order": 0.96, "charge": 0.31, "angle_from_the_leaving_atom": 89}, {"atoms": "Si2–F4", "group": "F", "length_ang": 1.796, "bond_order": 0.34, "charge": -0.72, "hydrogen_bonds_accepted": 0, "angle_from_the_leaving_atom": 177}, {"atoms": "Si2–H8", "group": "H", "length_ang": 1.497, "bond_order": 0.89, "charge": -0.19, "angle_from_the_leaving_atom": 88}, {"atoms": "Si2–H9", "group": "H", "length_ang": 1.497, "bond_order": 0.89, "charge": -0.19, "angle_from_the_leaving_atom": 88}]}, {"point": "held point 2", "what": "No lower saddle was found for this part, in which Si2–Si3 breaks. In its place this is the structure relaxed with Si2–Si3 held apart, from which DFT falls to the bonded side when it's let go.", "force_left_on_that_bond_eV_per_ang": 0.07, "free_energy_at_25_C_kJ_per_mol": {"ωB97M-V": 24.4, "PBE0-D3(BJ)": 37.3, "r²SCAN-D4": 28.3, "LC-ωPBE-D3(BJ)": 54.3, "CCSD(T)": 28.3, "ωB97M-V in C-PCM": 23.5}, "energy_without_thermal_terms_by_ωB97M-V_kJ_per_mol": 3.9, "centre": "Si2", "centre's_charge": 0.9, "centre's_neighbours": [{"atoms": "Si2–Si3", "group": "SiH₃, which leaves", "length_ang": 3.818, "bond_order": 0.06, "charge": -0.35}, {"atoms": "Si2–Si1", "group": "SiH₃", "length_ang": 2.346, "bond_order": 0.98, "charge": 0.35, "angle_from_the_leaving_atom": 66}, {"atoms": "Si2–F4", "group": "F", "length_ang": 1.642, "bond_order": 0.59, "charge": -0.6, "hydrogen_bonds_accepted": 0, "angle_from_the_leaving_atom": 82}, {"atoms": "Si2–H8", "group": "H", "length_ang": 1.48, "bond_order": 0.92, "charge": -0.16, "angle_from_the_leaving_atom": 69}, {"atoms": "Si2–H9", "group": "H", "length_ang": 1.489, "bond_order": 0.9, "charge": -0.17, "angle_from_the_leaving_atom": 175}]}, {"point": "the products' complex", "molecules": "Si₂H₅F + SiH₃⁻", "free_energy_at_25_C_kJ_per_mol": {"ωB97M-V": 13.7, "PBE0-D3(BJ)": 24.7, "r²SCAN-D4": 15.7, "LC-ωPBE-D3(BJ)": 43.3, "CCSD(T)": 19.3, "ωB97M-V in C-PCM": 14.7}, "energy_without_thermal_terms_by_ωB97M-V_kJ_per_mol": -7.2, "centre": "Si2", "centre's_charge": 0.86, "centre's_neighbours": [{"atoms": "Si2–Si3", "group": "SiH₃, which leaves", "length_ang": 3.605, "bond_order": 0.07, "charge": -0.29}, {"atoms": "Si2–Si1", "group": "SiH₃", "length_ang": 2.344, "bond_order": 0.97, "charge": 0.36}, {"atoms": "Si2–F4", "group": "F", "length_ang": 1.67, "bond_order": 0.54, "charge": -0.63, "hydrogen_bonds_accepted": 0}, {"atoms": "Si2–H8", "group": "H", "length_ang": 1.481, "bond_order": 0.92, "charge": -0.17}, {"atoms": "Si2–H9", "group": "H", "length_ang": 1.479, "bond_order": 0.92, "charge": -0.16}]}], "barrier": {"at_25_C_kJ_per_mol": {"ωB97M-V": 51.1, "PBE0-D3(BJ)": 62.0, "r²SCAN-D4": 60.1, "LC-ωPBE-D3(BJ)": 66.2, "CCSD(T)": 50.4, "ωB97M-V in C-PCM": 52.2}, "range_over_the_methods_kJ_per_mol": 15.8, "that_range_as_percent_of_ωB97M-V's_barrier": 31, "by_ωB97M-V_it_runs": "from intermediate 1 to held point 2", "its_parts_by_ωB97M-V_kJ_per_mol": {"energy_in_a_vacuum": 79.5, "the_continuum": -24.3, "zero_point_energy": -3.1, "thermal_enthalpy": -0.6, "minus_T_times_entropy": -0.3}, "the_same_rise_by_the_structures'_B3LYP-D4_kJ_per_mol": 54.7}, "rates": [{"celsius": 25, "barrier_by_ωB97M-V_kJ_per_mol": 51.1, "log10_of_the_rate_per_second_with_1_mol_per_L_of_etchant": {"ωB97M-V": 3.8, "PBE0-D3(BJ)": 1.9, "r²SCAN-D4": 2.3, "LC-ωPBE-D3(BJ)": 1.2, "CCSD(T)": 4.0, "ωB97M-V in C-PCM": 3.7}, "log10_of_the_dilute_rate_constant_from_the_separate_reactants_by_ωB97M-V_L_per_mol_s": 8.5}, {"celsius": 80, "barrier_by_ωB97M-V_kJ_per_mol": 51.1, "log10_of_the_rate_per_second_with_1_mol_per_L_of_etchant": {"ωB97M-V": 5.3, "PBE0-D3(BJ)": 3.7, "r²SCAN-D4": 4.0, "LC-ωPBE-D3(BJ)": 3.1, "CCSD(T)": 5.4, "ωB97M-V in C-PCM": 5.1}}], "no_reactants'_complex": "By ωB97M-V at 25 °C, the lowest that was found lies above both the separate reactants and a saddle or held point that leads on from it, so it's left out, and the path starts from the separate reactants.", "net_reaction": {"about": "That bond's reaction with the neutral reagent, between separate molecules in the continuum with no explicit water, each at 1 mol/L but for water, which is pure. Against eight measured equilibria, ωB97M-V's net reactions are 28 kJ/mol (109%) too favourable for the four in which HF replaces a borate's OH, and 6 (47%) off on average for the rest. Against the NBS tables (Wagman et al., J. Phys. Chem. Ref. Data 11, Suppl. 2, 1982), ωB97M-V in SMD hydrates a lone HF 14 kJ/mol (43%) too weakly, and a water 4 kJ/mol (16%) too strongly, which by itself makes the side with HF too high.", "smiles": "F + [SiH3][SiH2][SiH3] >> F[SiH2][SiH3] + [SiH4]", "free_energy_at_25_C_kJ_per_mol": {"ωB97M-V": -104.9, "PBE0-D3(BJ)": -81.4, "r²SCAN-D4": -97.3, "LC-ωPBE-D3(BJ)": -89.7, "CCSD(T)": -98.3, "ωB97M-V in C-PCM": -106.2}, "energy_without_thermal_terms_by_ωB97M-V_kJ_per_mol": -98.1}, "other_saddles_or_held_points": {"about": "These are the structures' own B3LYP-D4 energies, with no thermal terms, above the separate reactants. None is on the paths above.", "list": [{"between": ["intermediate 1", "a side reaction's product"], "is_a_saddle": true, "energy_kJ_per_mol": -14.2, "changing_bonds_ang": ["Si–F 2.45", "Si–F 2.57"]}, {"between": ["the reactants' complex", "a side reaction's product"], "is_a_saddle": true, "energy_kJ_per_mol": -1.6, "changing_bonds_ang": ["Si–F 3.46"]}]}, "starts_in_the_search": 14656, "doubts": ["Some of these results are doubtful; see the notes after them."], "series": ["Si–SiH₃, with H or SiH₃ on the centre, in which what changes is the number of SiH₃ groups on the centre", "Si(SiH₃)–SiH₃, with H or OH on the centre, in which what changes is the number of OH groups on the centre", "Si(SiH₃)–SiH₃, with H or F on the centre, in which what changes is the number of F groups on the centre", "MH₂ with two M′H₃ groups, one of which leaves, in which what changes is the elements M and M′", "SiH₂(SiH₃)–SiH₃ with each etchant"], "structures_ang": {"the separate cluster": ["Si 0.111 -1.782 0.814", "Si -0.860 0.305 0.353", "Si 0.521 1.559 -1.073", "H 0.327 -2.533 -0.451", "H 1.427 -1.596 1.481", "H -0.759 -2.597 1.703", "H -2.189 0.105 -0.289", "H -1.071 1.049 1.626", "H -0.070 2.893 -1.359", "H 0.709 0.839 -2.360", "H 1.854 1.757 -0.445"], "held point 1": ["Si -1.787 -0.089 0.834", "Si -0.146 -0.649 -0.722", "Si 1.951 0.212 -0.188", "F -0.285 1.772 -0.581", "H -2.448 -1.293 1.434", "H -1.222 0.665 1.986", "H -2.890 0.713 0.239", "H -0.026 -2.157 -0.717", "H -0.554 -0.376 -2.126", "H 2.476 1.131 -1.233", "H 2.991 -0.858 -0.042", "H 1.941 0.929 1.115"], "intermediate 1": ["Si 1.414 0.957 0.501", "Si -0.091 -0.805 0.859", "Si -1.267 -0.178 -1.265", "F 0.686 -1.324 2.392", "H 0.672 2.250 0.412", "H 2.497 1.166 1.510", "H 2.098 0.785 -0.815", "H 0.176 -2.152 0.263", "H -1.374 -0.561 1.590", "H -2.436 -1.085 -1.560", "H -0.480 -0.243 -2.550", "H -1.896 1.191 -1.338"], "held point 2": ["Si 1.416 0.815 0.085", "Si -0.580 1.311 1.214", "Si -0.875 -1.624 -1.209", "F -1.682 1.973 0.192", "H 1.759 -0.626 0.163", "H 2.525 1.572 0.744", "H 1.362 1.267 -1.327", "H -1.211 0.150 1.880", "H -0.377 2.383 2.228", "H -1.991 -2.486 -1.822", "H 0.241 -2.166 -2.112", "H -0.588 -2.568 -0.035"], "the products' complex": ["Si -0.207 -0.867 1.300", "Si -1.404 0.428 -0.244", "Si 1.944 0.928 -1.486", "F -3.008 0.086 0.070", "H -1.140 -1.544 2.249", "H 0.580 -1.919 0.610", "H 0.711 -0.017 2.100", "H -1.356 1.893 -0.029", "H -1.286 0.046 -1.668", "H 0.642 0.963 -0.641", "H 2.812 0.511 -0.291", "H 1.713 -0.508 -1.972"]}, "notes_on_the_results": {"doubts": ["The highest point of the climb is held point 2, and no saddle, so the barrier is only a rough one."]}, "run_times": ["search by a learned potential (OrbMol-v2) plus a model of solvation, 3 runs (11 to 12 atoms): 46 to 845 s each on 16 vCPUs (AMD EPYC, Intel Xeon).", "convergence of saddles, with the descents to their ends, by B3LYP-D4 in C-PCM water, in PySCF, 5 runs (12 atoms): 71 to 853 s each on 4 vCPUs (AMD EPYC, Intel Xeon).", "relaxation of the lowest candidates by B3LYP-D4 in C-PCM water, in PySCF, 8 runs (1 to 12 atoms): 10 to 169 s each on 4 vCPUs (AMD EPYC, Intel Xeon).", "vibrations by B3LYP-D4 in C-PCM water, in PySCF, 9 runs (2 to 12 atoms): 7 to 229 s each on 4 vCPUs (AMD EPYC).", "def2-TZVPD single points in PySCF, in four functionals in SMD water, and in ωB97M-V also in C-PCM and a vacuum, 11 runs (1 to 12 atoms): 8 to 116 s each on 4 vCPUs (AMD EPYC).", "relaxed scan of a bond by B3LYP-D4 in C-PCM water, in PySCF (12 atoms): 219 s on 4 vCPUs (AMD EPYC).", "search by a learned potential (OrbMol-v2) plus a model of solvation, 3 runs (2 to 8 atoms): 11 to 25 s each on 4 vCPUs (AMD EPYC)."]}